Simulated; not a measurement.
{"formula": "Sc7C2Sb3", "space_group": "Cmmm", "property": "magnetic moments under pressure", "method": {"name": "r²SCAN, from cells of slightly less and more volume with the shape and atoms relaxed, at 0 K", "program": "dft", "known_error": "In our tests of r²SCAN on three strongly magnetic metals, the net moment's fall with pressure was within 12% of the measured one in two of them, but three times too small in YFe₂, and in 29 crystals whose d ln m/d ln V was 1 or more, another meta-GGA found no magnetic order in half, and typically differed by a factor of two in the rest."}, "notes": ["The values leave out spin–orbit coupling.", "The remaining notes are on the crystal's structure and ground state.", "r²SCAN can give a metal moments that are too large, or that the real one lacks, and can choose the wrong order."], "caution": "Some of these results are doubtful; see the notes after them.", "values": {"log_moment_slope_with_log_volume": 1.14, "hydrostatic_bulk_modulus_GPa": 81.4}, "structure": {"cell": {"a": 4.497, "b": 23.415, "c": 4.443}, "sites": [["Sc", "2a", 0, 0, 0], ["Sc", "4i", 0, 0.197, 0], ["Sc", "4i", 0, 0.4036, 0], ["Sc", "4j", 0, 0.0972, 0.5], ["C", "4i", 0, 0.0967, 0], ["Sb", "2c", 0.5, 0, 0.5], ["Sb", "4j", 0, 0.3132, 0.5]], "relaxed_in": "r²SCAN", "starting_structure": "a calculated one from the Alexandria database"}, "ground_state": {"method": "r²SCAN", "program": "dft", "energy_above_hull_meV_per_atom": 56, "magnetic_order": "antiferromagnetic"}, "notes_on_the_results": {"notes": ["With 2% less and more volume (steps of 0.02 in ln V), and the shape and atoms relaxed, in the same magnetic order, the pressure changes by +1.73 and −1.53 GPa, which is a bulk modulus of 81.4 GPa. Each 1% of volume changes a by 0.20%, b by 0.51% and c by 0.29%.", "The integral of the spin density's size, which is 0.16 μB per atom, changes by −2.41% when squeezed and by +2.16% when stretched, so d ln m/d ln V is 1.14.", "Its elastic constants didn't settle whether the structure is mechanically stable, and these results are for it with its symmetry kept."]}, "run_times": {"this_property": ["r²SCAN relaxation in a fixed cell, 6 runs (24 atoms, 216 k-points, spin-polarised): from 2.9 min (4 steps) to 4.7 min (5 steps) on 16 vCPUs (Intel Xeon), summing to 23 min."]}}